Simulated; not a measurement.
{"formula": "KLi2AsS4", "space_group": "I-42m", "property": "orbital make-up of the electronic states", "method": {"name": "r²SCAN, with Löwdin's projections of the states", "program": "our DFT code", "known_error": "In our tests on 61 crystals, our DFT code and VASP agreed within 0.05 eV on a centre and 1 point on a share nine times in ten, but another choice of orbitals often changes a share by 10 to 60% of itself, and typically moves a centre by 0.1 eV, or by 0.3 for an early metal's d and 0.7 for a metal's p."}, "notes": ["Our DFT code projects the states on free atoms' orbitals, made orthogonal by Löwdin's method, and our own script averages over energy, so counts and shares are approximate.", "A shell's centre is the mean energy of the middle 80% of its filled states, over all its element's atoms, and its marks are the means around their 10% and 90% points. Its count includes its share of the bonds, so a formally empty shell has one too.", "Energies are from the valence-band top, and states are counted down to −17 eV. A shell may have gaps between its marks, so its centre is a mean and needn't be a level. Weight in a distant band can pull a mark far out, and the centre too.", "The shares of the highest filled and the lowest empty state are means over any states that are degenerate with them. Those within 0.3 eV can differ, since a flatter band nearby can outweigh that state.", "The rest of the states lies in shells that aren't named, such as most elements' outer s, or in no orbital, as between the atoms. Most metals' empty p shells aren't projected on, so their neighbours' counts and shares take in part of that weight.", "The remaining notes are on the crystal's structure and ground state.", "The gap in r²SCAN is typically 20 to 30% too narrow, by our tests."], "values": {"filled_shells": {"K 3p": {"electrons_per_atom": 6.0, "centre_eV": -12.26, "lower_mark_eV": -12.5, "upper_mark_eV": -11.7}, "As 4s": {"electrons_per_atom": 1.4, "centre_eV": -12.55, "lower_mark_eV": -14.9, "upper_mark_eV": -8.0}, "As 4p": {"electrons_per_atom": 2.7, "centre_eV": null, "lower_mark_eV": null, "upper_mark_eV": -3.7}, "S 3p": {"electrons_per_atom": 4.9, "centre_eV": -1.61, "lower_mark_eV": -4.6, "upper_mark_eV": -0.3}}, "shares_within_0.3_eV_of_the_valence_band_top_percent": {"S 3p": 98, "the rest": 2}, "shares_within_0.3_eV_of_the_conduction_band_bottom_percent": {"S 3p": 62, "As 4s": 25, "the rest": 13}, "shares_of_the_highest_filled_state_percent": {"S 3p": 99, "the rest": 1}, "shares_of_the_lowest_empty_state_percent": {"S 3p": 61, "As 4s": 25, "the rest": 14}}, "structure": {"cell": {"a": 6.59, "c": 8.262}, "sites": [["K", "2a", 0, 0, 0], ["Li", "4d", 0, 0.5, 0.25], ["As", "2b", 0, 0, 0.5], ["S", "8i", 0.1909, 0.1909, 0.3487]], "relaxed_in": "r²SCAN", "starting_structure": "a calculated one from the Alexandria database"}, "ground_state": {"method": "r²SCAN", "program": "our DFT code", "energy_above_hull_meV_per_atom": 0, "magnetic_order": "none"}, "notes_on_the_results": {"notes": ["Part of As 4p lies far down, among the s bands, which pull its lower mark down to −12.1 eV, and can pull its centre too, which comes out at −6.36 eV, so neither is given as a value.", "The highest energy at which K 3p holds most of the states is −12.23 eV, and the next band begins 0.15 eV above that."]}, "run_times": {"this_property": ["Our DFT code, r²SCAN single point with density of states (8 atoms, 6×6×6 k-mesh, 12×12×12 k-mesh for the density of states): 19 s on 16 vCPUs (Intel Xeon)."]}}